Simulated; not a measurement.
{"formula": "LuY3O6", "space_group": "C2", "property": "point defect", "of": {"defect": "O vacancy", "site": ["O", "4c", 0.1417, 0.3798, 0.2587]}, "method": {"name": "DD-RSH-CAM supercell at one k-point, with the atoms held where r²SCAN left them after a search in PBEsol, and corrected for its size", "program": "VASP 6.6.1, with our DFT code for the band gap and the permittivities, and pydefect 0.10.1 for the correction", "known_error": "Seven anion vacancies' levels were 0.2 eV from measured ones on average."}, "notes": ["Charges from +2 to −2 were calculated, in a supercell of 80 atoms whose images lie 10.5 Å apart. There, at one mean-value k-point, away from Γ, VASP relaxed twelve defect structures with PBEsol, and then, with r²SCAN, the best at each charge that the defect held. A relaxation stops, often at its first step in the second functional, once it is predicted to gain under 4 meV more in the first or 8 meV in the second, and that gain is counted. One that runs out of steps may have up to 50 meV left. The size correction (after Kumagai and Oba) uses a static permittivity of 12.7 to 12.9 by axis. Of three sites it is on the one that is lowest at a charge of +2, by 0.12 and 0.19 eV in PBEsol. Its other charges were started only there, and on another site its levels may differ. Of the twelve sites that O has, only three were calculated.", "The remaining notes are on the crystal's structure and ground state.", "The gap in r²SCAN is typically 20 to 30% too narrow, by our tests."], "caution": "Some of these results are doubtful; see the notes after them.", "structure": {"cell": {"a": 14.913, "b": 10.548, "c": 10.543, "beta": 134.99}, "sites": [["Lu", "2a", 0, 0, 0], ["Lu", "2a", 0, 0.498, 0], ["Lu", "4c", 0.249, 0.2819, 0.2166], ["Y", "2b", 0, 0.0636, 0.5], ["Y", "2b", 0, 0.5656, 0.5], ["Y", "4c", 0.0009, 0.2808, 0.2478], ["Y", "4c", 0.0005, 0.7827, 0.7504], ["Y", "4c", 0.2174, 0.5319, 0.4671], ["Y", "4c", 0.2187, 0.0319, 0.969], ["Y", "4c", 0.249, 0.7819, 0.2809], ["O", "4c", 0.0959, 0.6501, 0.2038], ["O", "4c", 0.0981, 0.4119, 0.4879], ["O", "4c", 0.0995, 0.1517, 0.995], ["O", "4c", 0.1017, 0.9104, 0.7087], ["O", "4c", 0.128, 0.9249, 0.2778], ["O", "4c", 0.1285, 0.423, 0.9793], ["O", "4c", 0.1301, 0.1409, 0.4787], ["O", "4c", 0.1305, 0.6427, 0.7814], ["O", "4c", 0.1395, 0.8818, 0.0202], ["O", "4c", 0.1409, 0.1842, 0.7626], ["O", "4c", 0.1417, 0.3798, 0.2587], ["O", "4c", 0.1432, 0.6863, 0.5239]], "relaxed_in": "r²SCAN", "starting_structure": "a guess, made by putting other elements into another crystal's structure, and relaxing or resizing it with learned potentials"}, "values": {"host_band_gap_eV": 7.02, "stable_charges": [2, 1, 0, -1, -2], "transition_levels": [{"charges": "+2/+1", "above_valence_band_eV": 3.96, "below_conduction_band_eV": 3.06}, {"charges": "+1/0", "above_valence_band_eV": 5.11, "below_conduction_band_eV": 1.91}, {"charges": "0/-1", "above_valence_band_eV": 6.49, "below_conduction_band_eV": 0.54}, {"charges": "-1/-2", "above_valence_band_eV": 7.01, "below_conduction_band_eV": 0.01}]}, "ground_state": {"method": "r²SCAN", "program": "our DFT code", "energy_above_hull_meV_per_atom": 2, "magnetic_order": "none"}, "notes_on_the_results": {"notes": ["VASP then ran DD-RSH-CAM on five of the defect's structures and on the perfect cell, with the atoms held. Those are the states that were stable in r²SCAN or might become so, and the hybrid hasn't tested any other charge. The valence-band top is the perfect cell's highest level, moved by r²SCAN's step from its k-point to the true top, and the gap of 7.0 eV is DD-RSH-CAM's by our DFT code. DD-RSH-CAM's share of exact exchange falls from 100% at short range to 26% at long range, which is the inverse of the crystal's electronic permittivity, and is half way between at 0.3 Å.", "As the Fermi level rises through the gap, the defect's charge goes from +2 to +1, then 0, then −1, then −2. (+2/+1) lies 3.96 eV above the valence-band top and 3.06 eV below the conduction-band bottom. (+1/0) lies 5.11 eV above the valence-band top and 1.91 eV below the conduction-band bottom. (0/−1) lies 6.49 eV above the valence-band top and 0.54 eV below the conduction-band bottom. (−1/−2) lies 7.01 eV above the valence-band top and 0.01 eV below the conduction-band bottom.", "Counting from the valence-band top, the study from r²SCAN's energies, in HSE06's gap of 5.6 eV, has (+2/+1) at 3.00 eV; (+1/0) at 4.12 eV; (0/−1) at 5.33 eV. That puts (+2/+1) 2.59 eV, (+1/0) 1.48 eV and (0/−1) 0.27 eV below HSE06's conduction-band bottom.", "At a charge of +2, its 2 nearest Lu (at first 2.20 to 2.30 Å away) move about 0.2 Å outwards, and its 2 nearest Y (at first 2.27 Å away) move about 0.25 Å outwards. At a charge of +1, with one unpaired electron and 61% of the atoms' spin on two Y and one Lu, its 2 nearest Lu (at first 2.20 to 2.30 Å away) move about 0.1 Å outwards, and its 2 nearest Y (at first 2.27 Å away) move about 0.1 Å outwards. At a charge of 0, its 2 nearest Lu (at first 2.20 to 2.30 Å away) move by under 0.05 Å on average, and its 2 nearest Y (at first 2.27 Å away) move about 0.05 Å outwards. At a charge of −1, with one unpaired electron and 56% of the atoms' spin on one Lu and three Y, its 2 nearest Lu (at first 2.20 to 2.30 Å away) move by under 0.05 Å on average, and its 2 nearest Y (at first 2.27 Å away) move about 0.05 Å outwards. At a charge of −2, its 2 nearest Lu (at first 2.20 to 2.30 Å away) move about 0.05 Å inwards, and its 2 nearest Y (at first 2.27 Å away) move by under 0.05 Å on average.", "That near the conduction-band bottom, and at so high a charge, (−1/−2) may not lie in the gap at all, given the error of the correction for the cell's size.", "In the study in r²SCAN, the last electron at a charge of −1 and −2 is bound hardly more deeply, if at all, than one that traps itself in the perfect crystal, which gains perhaps 0.42 eV with its self-interaction avoided. So it may belong or pass to the host, and those charges may not be stable. In our tests on nine oxides of Zn, Cd or main-group metals, DD-RSH-CAM's gap was always wider than the measured one, by 0.7 eV on average. So this gap may be too wide, and levels may lie nearer one edge or both than is given."]}, "run_times": {"this_property": ["Our DFT code, r²SCAN DFPT permittivity and Born charges with their ground state (40 atoms, 24 k-points, further k-points of its own for the field's response): 58 s on 16 vCPUs (AMD EPYC).", "Our DFT code, RPA@r²SCAN dielectric matrix at one q-point with its ground state (40 atoms, 1 k-point, 2,447 empty bands, 100 eV screening cutoff): 45 s on 16 vCPUs (AMD EPYC).", "Our DFT code, DD-RSH-CAM single point (40 atoms, 2×2×2 k-mesh): 2.1 min on 16 vCPUs (AMD EPYC).", "Our DFT code, DD-RSH-CAM's screened stand-in single point with band energies (40 atoms, 2×2×2 k-mesh, bands at 2 k-points): 3.7 min on 16 vCPUs (AMD EPYC).", "Our DFT code, r²SCAN single point (40 atoms, 24 k-points): 16 s on 16 vCPUs (AMD EPYC).", "Our DFT code, HSE06 single point with band energies (40 atoms, 2×2×2 k-mesh, bands at 2 k-points): 5.1 min on 16 vCPUs (AMD EPYC).", "Our DFT code, r²SCAN single point with band energies (40 atoms, 32 k-points, bands at 4 k-points): 25 s on 16 vCPUs (AMD EPYC).", "Our DFT code, r²SCAN DFPT Γ-point phonons, permittivity and Born charges with their ground state (40 atoms, 24 k-points, further k-points of its own for the field's response): 5.0 min on 16 vCPUs (AMD EPYC).", "pydefect, finite-size charge corrections, 18 runs: 2 to 4 s each on 4 vCPUs, summing to 45 s.", "Its runs, timed or not, include those on the perfect crystal, and the semilocal search for the defect's structures."]}}